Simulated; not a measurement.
{"formula": "YRu6P4", "space_group": "P-6m2", "property": "electric field gradients and quadrupole couplings", "method": {"name": "r²SCAN", "program": "dft", "known_error": "In our tests on 74 crystals, 83 quadrupole couplings of various elements lay typically 10% from the measured ones, and within 25% four times in five, though small ones can be far off."}, "notes": ["The gradients are for atoms at rest. Vzz is the tensor's principal value of largest size. A coupling is the size of eQVzz/h, for the isotope's tabulated quadrupole moment Q (Stone, IAEA, INDC(NDS)-0833, 2021). A site's number counts its element's sites in the structure's order."], "caution": "Some of these results are doubtful; see the notes after them.", "values": {"sites": {"Y": {"Vzz_1e21_V_per_m2": -3.2, "asymmetry": 0.0}, "Ru1": {"Vzz_1e21_V_per_m2": -7.51, "asymmetry": 0.58, "Vzz_axis": "at right angles to c (towards a neighbouring P)", "isotope": "101Ru", "quadrupole_coupling_size_MHz": 83.5, "highest_NQR_line_MHz": 23.7}, "Ru2": {"Vzz_1e21_V_per_m2": -3.91, "asymmetry": 0.07, "Vzz_axis": "at right angles to c", "isotope": "101Ru", "quadrupole_coupling_size_MHz": 43.5, "highest_NQR_line_MHz": 13.0}, "P1": {"Vzz_1e21_V_per_m2": 1.11, "asymmetry": 0.0}, "P2": {"Vzz_1e21_V_per_m2": -2.41, "asymmetry": 0.63}}}, "structure": {"cell": {"a": 6.899, "c": 3.718}, "sites": [["Y", "1a", 0, 0, 0], ["Ru", "3j", 0.5351, 0.4649, 0], ["Ru", "3k", 0.1995, 0.8005, 0.5], ["P", "1c", "1/3", "2/3", 0], ["P", "3k", 0.8107, 0.1893, 0.5]], "relaxed_in": "r²SCAN", "starting_structure": "a guess, made by putting other elements into another crystal's structure, and relaxing or resizing it with learned potentials"}, "ground_state": {"method": "r²SCAN", "program": "dft", "energy_above_hull_meV_per_atom": 5, "magnetic_order": "none"}, "notes_on_the_results": {"notes": ["By Löwdin's projections, Ru1's d orbitals hold 7.39 electrons, and dxy + dx²−y² − (dxz + dyz)/2 − dz² is −0.04, with z along the axis of Vzz; Ru2's d orbitals hold 7.47 electrons, and dxy + dx²−y² − (dxz + dyz)/2 − dz² is +0.06, with z along the axis of Vzz. These counts move charge from anions to cations, so they compare only between sites with like neighbours, and to about 0.03 electron. A positive imbalance makes Vzz more positive, but uneven p orbitals, which aren't counted, often outweigh it.", "At Y, P1 and P2, a coarser mesh of k-points may change the gradient by up to a quarter, or by 0.04 × 10²¹ V/m² where it is small."]}, "run_times": {"this_property": ["r²SCAN single point with electric field gradients, 2 runs (11 atoms): 20 s (637 k-points) and 34 s (1,377 k-points) on 4 vCPUs (AMD EPYC).", "r²SCAN single point (11 atoms, 637 k-points): 26 s on 4 vCPUs (AMD EPYC).", "Together these used 5.3 vCPU-minutes."]}}